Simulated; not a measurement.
{"formula": "LiCaAs", "space_group": "Pnma", "property": "effective masses", "method": {"name": "r²SCAN without spin–orbit coupling or phonons, as the bare bands' conductivity masses, averaged over each edge's carriers at 300 K", "program": "The DFT code and BoltzTraP2 26.3.1", "known_error": "In our tests against HSE06 with spin–orbit coupling, r²SCAN's mean masses were 8% off for the electrons of 12 semiconductors and 13% off for the holes of nine, which were mostly too light."}, "notes": ["A carrier's mass is the harmonic mean over directions.", "The distance to the next band is the least at one k-point, among the states within 0.1 eV of the edge.", "The remaining notes are on the crystal's structure and ground state.", "The gap in r²SCAN is typically 20 to 30% too narrow, by our tests."], "structure": {"cell": {"a": 7.225, "b": 4.301, "c": 7.905}, "sites": [["Li", "4c", 0.1468, 0.25, 0.0679], ["Ca", "4c", 0.0153, 0.25, 0.6968], ["As", "4c", 0.268, 0.25, 0.3966]], "relaxed_in": "r²SCAN", "starting_structure": "a calculated one from the Materials Project"}, "values": {"electron_mass_mₑ": 0.63, "electron_masses_by_direction_mₑ": {"along b": 0.38, "along c": 0.76, "along a": 1.3}, "electron_density_of_states_mass_mₑ": 1.4, "effective_density_of_conduction_states_at_300_K_per_cm3": 4.2e+19, "conduction_bottom_at": "Γ", "distance_to_the_next_conduction_band_eV": 0.0, "hole_mass_mₑ": 0.44, "hole_masses_by_direction_mₑ": {"along a": 0.24, "along c": 0.7, "along b": 0.83}, "hole_density_of_states_mass_mₑ": 0.51, "effective_density_of_valence_states_at_300_K_per_cm3": 9.2e+18, "valence_top_at": "Γ", "distance_to_the_next_valence_band_eV": 0.02}, "ground_state": {"method": "r²SCAN", "program": "dft", "energy_above_hull_meV_per_atom": 0, "magnetic_order": "none"}, "run_times": {"this_property": ["r²SCAN single point with band energies (12 atoms, 54 k-points, bands at 52 k-points): 14 s on 4 vCPUs (AMD EPYC).", "r²SCAN single point with band energies, 5 runs (12 atoms, 54 k-points): from 9 s (bands at 238 k-points) to 15 s (bands at 320 k-points) on 16 vCPUs (AMD EPYC), summing to 57 s.", "BoltzTraP2, band interpolation and Boltzmann transport (12 atoms, 5 bands, 764 irreducible k-points): 25 s on 4 vCPUs (Intel Xeon).", "Together these used 18 vCPU-minutes."]}}